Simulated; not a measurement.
{"series": "Ru(cymene)(chd)* → Ru(cyclo[C(CH(CH3)2)CHCHC(CH2)CHCH])(chd)* + H* (cymene is p-cymene, C10H14) (chd is 1,3-cyclohexadiene, C6H8) on Ru(0001)", "what_changes": "the layer that covers the face", "about": "These values are gathered from the members' own records, and the series may have further members that aren't given here. A pair of members is compared in the methods that have both. The methods disagree on it if two put it in opposite orders, each by more than any stated margin, and it's otherwise too close to tell if one is within that margin. Signs are counted likewise. A percentage is null where the mean size is within the margin. Agreement between methods doesn't show that they're right.", "quantities": [{"quantity": "the top above the free molecule, in eV", "methods_and_checks": ["Plane-wave PAW DFT. rev-vdW-DF2 made the structures and vibrations, from starts that learned potentials proposed, and r²SCAN+rVV10, optB88-vdW and RPBE are single points on those structures. optB88-vdW is close kin to rev-vdW-DF2, so their agreement shows little. RPBE has no dispersion, so it binds large fragments too weakly, to the slab and to each other. A star marks what is adsorbed. Energies are electronic, with no zero-point energy unless they say so. PET-MAD ran with D3 dispersion. A covered cell keeps its whole layer, and no barrier to getting through that is counted. Against 15 barriers of small molecules on Ru, Rh, Ir and NiAl, derived from measurements (three are those of functionals that match molecular beams, one of them RPBE), the mean absolute error was 0.41 eV (46% of the mean size) in rev-vdW-DF2, 0.50 (55%) in r²SCAN+rVV10, 0.35 (39%) in optB88-vdW and 0.16 (18%) in RPBE. On average rev-vdW-DF2 put the 7 from the gas 0.56 eV (77%) too low, the 5 splittings on the surface 0.29 eV (31%) too low and the 3 recombinations 0.28 eV (22%) too high. In rev-vdW-DF2, 29 differences between them of over 0.2 eV (0.87 on average) were 58% off, and 86% had the right sign. So rev-vdW-DF2 missed our pass mark (0.2 eV and 25%, with differences under 50% off and 85% right in sign). RPBE met it. Trends between faces are barely tested. No measured case had a halogen, a precursor or a large ligand, or was on Mo or a silicide. That check is of clean faces. Among spectators only two values were checked, water's binding among O on Ru and CO's barrier to burning among O on Rh (with 0.44 of a layer, against the measured 0.5), and the mean absolute error was 0.18 eV (20% of the mean size) in rev-vdW-DF2, 0.33 (37%) in r²SCAN+rVV10, 0.18 (21%) in optB88-vdW and 0.27 (30%) in RPBE. These are too few for a pass."], "members": [{"member": "none", "rev-vdW-DF2": -1.49, "r²SCAN+rVV10": -1.97, "optB88-vdW": -1.34, "RPBE": 1.45}, {"member": "cymene*, 1 in the cell, or 0.6 a nm² (cymene is p-cymene, C10H14)", "note": "Its own record lists doubts.", "rev-vdW-DF2": -1.06, "r²SCAN+rVV10": -1.46, "optB88-vdW": -1.03, "RPBE": 2.15}, {"member": "NH*, 6 in the cell, or 3.8 a nm²", "note": "Its own record lists doubts.", "rev-vdW-DF2": -0.7, "r²SCAN+rVV10": -1.13, "optB88-vdW": -0.61, "RPBE": 2.33}, {"member": "H*, 8 in the cell, or 5.0 a nm²", "note": "Its own record lists doubts.", "rev-vdW-DF2": -1.38, "r²SCAN+rVV10": -1.85, "optB88-vdW": -1.25, "RPBE": 1.58}, {"member": "O*, 8 in the cell, or 5.0 a nm²", "note": "Its own record lists doubts.", "rev-vdW-DF2": -1.13, "r²SCAN+rVV10": -1.5, "optB88-vdW": -1.02, "RPBE": 1.88}, {"member": "CO*, 9 in the cell, or 5.7 a nm²", "note": "Its own record lists doubts.", "rev-vdW-DF2": -1.62, "r²SCAN+rVV10": -1.95, "optB88-vdW": -1.4, "RPBE": 2.61}, {"member": "NH*, 9 in the cell, or 5.7 a nm²", "note": "Its own record lists doubts.", "rev-vdW-DF2": -0.49, "r²SCAN+rVV10": -0.87, "optB88-vdW": -0.45, "RPBE": 2.33}, {"member": "O*, 12 in the cell, or 7.5 a nm²", "note": "Its own record lists doubts.", "rev-vdW-DF2": -0.64, "r²SCAN+rVV10": -0.95, "optB88-vdW": -0.76, "RPBE": 1.51}, {"member": "H*, 16 in the cell, or 10.1 a nm²", "note": "Its own record lists doubts.", "rev-vdW-DF2": -1.04, "r²SCAN+rVV10": -1.5, "optB88-vdW": -0.96, "RPBE": 1.84}], "agreement": {"margin": 0.05, "all methods but RPBE": {"on_each_member's_sign": {"agree": 9, "disagree": 0}, "on_each_pair's_order": {"agree": 31, "disagree": 1, "too_close_to_tell": 4}}, "all methods": {"on_each_member's_sign": {"agree": 0, "disagree": 9}, "on_each_pair's_order": {"agree": 19, "disagree": 14, "too_close_to_tell": 3}}, "r²SCAN+rVV10 against rev-vdW-DF2": {"on_each_member's_sign": {"agree": 9, "disagree": 0}, "on_each_pair's_order": {"agree": 32, "disagree": 0, "too_close_to_tell": 4}, "mean_difference": -0.403, "mean_absolute_difference_as_percent_of_the_mean_size": 38.0, "mean_absolute_difference_in_changes_between_members_as_percent_of_their_mean_size": 15.6}, "optB88-vdW against rev-vdW-DF2": {"on_each_member's_sign": {"agree": 9, "disagree": 0}, "on_each_pair's_order": {"agree": 33, "disagree": 1, "too_close_to_tell": 2}, "mean_difference": 0.0811, "mean_absolute_difference_as_percent_of_the_mean_size": 10.2, "mean_absolute_difference_in_changes_between_members_as_percent_of_their_mean_size": 22.7}, "RPBE against rev-vdW-DF2": {"on_each_member's_sign": {"agree": 0, "disagree": 9}, "on_each_pair's_order": {"agree": 20, "disagree": 13, "too_close_to_tell": 3}, "mean_difference": 3.03, "mean_absolute_difference_as_percent_of_the_mean_size": 285.1, "mean_absolute_difference_in_changes_between_members_as_percent_of_their_mean_size": 115.7}}}]}